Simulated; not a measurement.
{"formula": "ScAuZn3", "space_group": "Imm2", "property": "electric field gradients and quadrupole couplings", "method": {"name": "r²SCAN", "program": "dft", "known_error": "These runs use's own PAW data, which differ from the ground state's."}, "notes": ["The gradients are for atoms at rest. Vzz is the tensor's principal value of largest size. A coupling is the size of eQVzz/h, for the isotope's tabulated quadrupole moment Q (Stone, IAEA, INDC(NDS)-0833, 2021). A site's number counts its element's sites in the structure's order.", "Spin–orbit coupling is left out, which can move the gradients at and beside Au. In our tests it moved some heavy elements' by next to nothing, and Bi's in Bi₂Se₃ by over half."], "caution": "Some of these results are doubtful; see the notes after them.", "structure": {"cell": {"a": 4.438, "b": 6.097, "c": 6.093}, "sites": [["Sc", "2a", 0, 0, 0], ["Au", "2b", 0, 0.5, 0.2014], ["Zn", "2b", 0, 0.5, 0.793], ["Zn", "4d", 0, 0.197, 0.502]], "relaxed_in": "r²SCAN", "starting_structure": "a calculated one from the Alexandria database"}, "values": {"sites": {"Sc": {"Vzz_1e21_V_per_m2": -2.91, "asymmetry": 0.45, "isotope": "45Sc", "quadrupole_coupling_size_MHz": 15.5, "highest_NQR_line_MHz": 3.25}, "Au": {"Vzz_1e21_V_per_m2": 5.25, "asymmetry": 0.87, "Vzz_axis": "along a", "isotope": "197Au", "quadrupole_coupling_size_MHz": 69.4, "highest_NQR_line_MHz": 38.9}, "Zn1": {"Vzz_1e21_V_per_m2": -4.67, "asymmetry": 0.3, "isotope": "67Zn", "quadrupole_coupling_size_MHz": 13.8, "highest_NQR_line_MHz": 4.06}, "Zn2": {"Vzz_1e21_V_per_m2": -2.8, "asymmetry": 0.64, "isotope": "67Zn", "quadrupole_coupling_size_MHz": 8.26, "highest_NQR_line_MHz": 2.32}}}, "ground_state": {"method": "r²SCAN", "program": "dft", "energy_above_hull_meV_per_atom": 68, "magnetic_order": "none"}, "notes_on_the_results": {"notes": ["By Löwdin's projections in the DFT code, Au's d orbitals hold 9.69 electrons, and dxy + dx²−y² − (dxz + dyz)/2 − dz² is 0.00, with z along the axis of Vzz. These counts move charge from anions to cations, so they compare only between sites with like neighbours, and to about 0.03 electron. A positive imbalance makes Vzz more positive, but uneven p orbitals, which aren't counted, often outweigh it.", "The gradient at Au is less sure than the known error says. Those of linear gold(I) were 11 to 38% too small, and those of square-planar gold(III) up to 1.9 mm/s off, most of all where the measured one is near zero.", "At Sc, Zn1 and Zn2, a coarser mesh of k-points may change the gradient by up to a quarter, or by 0.04 × 10²¹ V/m² where it is small.", "Where the asymmetry is near 1, Vzz's sign and axis say little."]}, "run_times": {"this_property": ["r²SCAN single point with electric field gradients (5 atoms, 5,324 k-points): 50 s on 4 vCPUs (Intel Xeon).", "r²SCAN single point with electric field gradients on a coarser k-mesh as a check (5 atoms, 2,560 k-points): 49 s on 4 vCPUs (Intel Xeon).", "r²SCAN single point (5 atoms, 1,152 k-points): 31 s on 4 vCPUs (AMD EPYC).", "Together these used 8.7 vCPU-minutes."]}}